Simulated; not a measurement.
{"formula": "Sr3Ti2O7", "space_group": "I4/mmm", "property": "a U for most anions' p and metals' d shells, and the gap", "method": {"name": "ACBN0, starting from the crystal as relaxed in r²SCAN", "program": "Octopus 16.4; Quantum ESPRESSO 7.5", "run_in": "PBEsol+U by ACBN0", "as_run": ["Octopus calculated a U, less its J, for each shell below, from its own orbitals and occupations by ACBN0, self-consistently in PBEsol, without spin or spin–orbit coupling and with no atom moved."], "by_quantity": ["band gap: PBEsol with ACBN0's U's"], "in_general": "ACBN0 gives most anions' p shells and most metals' filled or filling d shells a U, from their Hartree–Fock energy, self-consistently in PBEsol without spin–orbit coupling. Its orbitals aren't orthogonalised, which can change gaps by 1 eV. A magnet starts from its ground state's order, and its orbitals' states aren't searched. On 67 crystals, four magnetic, our tests missed measured gaps by 0.5 eV on average, and by up to 2.4. Octopus calculates the U's and the bands, and Quantum ESPRESSO checks the gap with the same U's. Our own scripts read the gaps from them."}, "notes": ["Octopus calculated a U, less its J, for each shell below, from its own orbitals and occupations by ACBN0, self-consistently in PBEsol, without spin or spin–orbit coupling and with no atom moved.", "The band edges were sought on the k-mesh, and at the ground state's own edges and nearest valleys."], "structure": {"cell": {"a": 3.902, "c": 20.343}, "sites": [["Sr", "2a", 0, 0, 0], ["Sr", "4e", 0, 0, 0.1843], ["Ti", "4e", 0, 0, 0.4024], ["O", "2b", 0, 0, 0.5], ["O", "4e", 0, 0, 0.3064], ["O", "8g", 0, 0.5, 0.0961]], "relaxed_in": "r²SCAN", "starting_structure": "a measured one from the Crystallography Open Database"}, "values": {"band_gap_by_ACBN0_in_eV": 3.15, "mean_U_of_the_most_electronegative_anion's_p_shell_by_ACBN0_in_eV": 8.1}, "notes_on_the_results": {"notes": ["Hubbard U: Ti 3d 0.48, O1 2p 8.18, O2 2p 8.04 and O3 2p 8.10 eV. No other shell gets one. A state counts towards a U by its share on that shell, so the U is smaller, often by half, where the shell's band mixes with another.", "Band gap: those U's give 3.15 eV (Quantum ESPRESSO, which checks it, gives 3.18 eV). It is indirect, and the least direct one is 3.37 eV. In plain PBEsol, on the same structure, the gap is 1.93 eV."]}, "run_times": {"this_calculation": ["Octopus, PBEsol ACBN0 self-consistent DFT+U ground state with a second run without U (12 atoms, 32 k-points, 34×62×24 real-space grid): 18 min on 16 vCPUs (AMD EPYC)."]}}